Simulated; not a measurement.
{"formula": "Ga2O3", "space_group": "R-3c", "property": "a dopant's or impurity's charge states, levels and formation energy", "of": {"defect": "Ce on Ga's site"}, "series": ["Guests on Ga's site in Ga2O3 (R-3c)", "Ce on Ga's site in different crystals"], "results": {"r²SCAN": {"method": {"name": "r²SCAN supercell at one k-point, searched from several starting structures in PBEsol, corrected for its size, and set against HSE06's band edges, with the energies of the states that are stable or nearly so from a larger supercell of 190 atoms", "program": "VASP 6.6.1 for the supercells and the alignment of the band edges, and our DFT code for the host's permittivities, gap in HSE06 and competing phases, with our own scripts for the search, the relaxations and the size correction", "known_error": "Levels of a 4f shell weren't checked against measurement. In r²SCAN, Eu's lay 1.1 and 2.9 eV nearer the valence band, in two crystals, than an empirical model of spectra puts them. Formation energies were checked only for 8 interstitial 3d metals in Si, and were 0.43 eV (16%) from measured ones on average, and mostly too low.", "formation_energies": "They are VASP's, all lowered by 0.04 eV, which is our DFT code's difference from it on single points at a charge of +1, each with its own elements. That is because VASP's PAW files here are lighter."}, "values": {"host_band_gap_in_HSE06_eV": 4.64, "stable_charges": [1, 0], "further_charges_may_be_stable": true, "transition_levels": [{"charges": "+1/0", "above_valence_band_eV": null, "below_conduction_band_eV": null}], "formation_energy_with_fermi_level_at_valence_band_top_eV": {"+2": -0.74, "+1": -1.09, "0": null}, "formation_energy_with_fermi_level_in_mid_gap_eV": 1.23, "growth_for_these_energies": {"favours_the_defect": "most", "chemical_potentials_from_elements_at_0_K_eV": {"Ce": -4.51, "Ga": -0.17}, "in_equilibrium_with": ["solid GaO from our own calculations", "solid Ce₁₁O₂₀ from the Materials Project"]}, "unpaired_electrons": {"+1": 0, "0": 1}}, "bader_charges": {"method": "Bader's partition of r²SCAN's density in our DFT code, on VASP's structures and spins, in units of e. They are usually much smaller than formal charges.", "by_the_cell's_charge": {"+1": {"guest": 2.38, "atom_that_it_replaces": 2.01, "nearest_neighbours": [{"element": "O", "count": 6, "mean_charge": -1.29, "in_the_perfect_crystal": -1.34}]}}}, "second_code": {"method": "Our DFT code repeated the stable states in r²SCAN as single points on VASP's structures and spins, with its own PAW files and its own energies of the elements. It then searched each for a lower electronic state, with the spin free and the atoms held. The structures, the band edges, any change in a larger supercell and any hydrogen-like estimate are taken from the first calculation, so those aren't checked. For a localised carrier only the closed shell at its structure was repeated, since its energy is taken from that.", "formation_energy_from_the_elements_in_mid_gap": {"VASP_eV": -3.06, "dft_eV": -3.11}, "search_by_charge": {"+1": "It found no state more than 0.05 eV lower."}}}, "HSE06": {"method": {"name": "HSE06 supercell at one k-point, with the atoms relaxed from where r²SCAN left them after a search in PBEsol, and also from where the other hybrid did, and corrected for its size, with r²SCAN's changes of energy in a larger supercell of 190 atoms", "program": "Our DFT code, after the semilocal runs in VASP 6.6.1, with our own scripts for the search, the relaxations and the size correction", "known_error": "Levels of a 4f shell weren't checked against measurement. In r²SCAN, Eu's lay 1.1 and 2.9 eV nearer the valence band, in two crystals, than an empirical model of spectra puts them."}, "values": {"host_band_gap_eV": 4.64, "stable_charges": [1, 0], "further_charges_may_be_stable": true, "transition_levels": [{"charges": "+1/0", "above_valence_band_eV": 3.44, "below_conduction_band_eV": 1.19}], "capture_of_a_carrier": {"charge_before": 0, "captures": "hole", "zero_phonon_line_eV": 3.44, "relaxation_energy_eV": 1.03, "mean_phonon_energy_meV": 75, "huang_rhys_factor": 13.7, "classical_barrier_to_nonradiative_capture_eV": 1.43, "emission_peak_if_radiative_eV": 2.42, "emission_width_at_300_K_eV": 0.69}}}, "DD-RSH-CAM": {"method": {"name": "DD-RSH-CAM supercell at one k-point, with the atoms relaxed from where r²SCAN left them after a search in PBEsol, and also from where the other hybrid did, and corrected for its size, with r²SCAN's changes of energy in a larger supercell of 190 atoms", "program": "Our DFT code, after the semilocal runs in VASP 6.6.1, with our own scripts for the search, the relaxations and the size correction", "known_error": "Levels of a 4f shell weren't checked against measurement. In r²SCAN, Eu's lay 1.1 and 2.9 eV nearer the valence band, in two crystals, than an empirical model of spectra puts them."}, "values": {"host_band_gap_eV": 5.89, "stable_charges": [1, 0], "further_charges_may_be_stable": true, "transition_levels": [{"charges": "+1/0", "above_valence_band_eV": 4.39, "below_conduction_band_eV": 1.5}], "capture_of_a_carrier": {"charge_before": 0, "captures": "hole", "zero_phonon_line_eV": 4.39, "relaxation_energy_eV": 1.17, "mean_phonon_energy_meV": 77, "huang_rhys_factor": 15.2, "classical_barrier_to_nonradiative_capture_eV": 2.23, "emission_peak_if_radiative_eV": 3.23, "emission_width_at_300_K_eV": 0.74}}}}, "formation_energy_from_the_elements_in_mid_gap": {"about": "The guest comes from its element at 0 K, and any atom that it replaces returns to its own, so no compound limits their chemical potentials. The Fermi level is in the middle of HSE06's gap, and each method has its own lowest charge there. The elements have r²SCAN's structures and magnetic orders in each method, but for weak moments and moves worth under 0.05 eV, and any change that r²SCAN found in a larger supercell is added in each. Unless it's noted otherwise, the r²SCAN and rev-vdW-DF2 values are VASP's, shifted by our DFT code's difference from it on single points in r²SCAN. The HSE06 value comes from the same code and supercells as its levels, with no dispersion forces. The rev-vdW-DF2 value comes from single points in VASP on r²SCAN's structures and spins, at each charge within 0.5 eV of the lowest in r²SCAN. HSE06's and rev-vdW-DF2's formation energies haven't been checked against measurements. HSE06's value rests on elemental Ce, and a hybrid is poorly suited to a metal with partly filled d bands.", "r²SCAN": {"program": "VASP, shifted towards our DFT code", "charge": 1, "energy_eV": -3.11}, "HSE06": {"program": "our DFT code", "charge": 1, "energy_eV": -3.61, "by_charge_with_fermi_level_at_valence_band_top_eV": {"+1": -5.92, "0": -2.48}}, "rev-vdW-DF2": {"program": "VASP, shifted towards our DFT code", "charge": 1, "energy_eV": -2.84}, "agreement": {"on_the_sign": "they agree", "spread_eV": 0.77, "spread_as_percent_of_the_mean_size": 24}}, "explaining_quantities": {"about": "These are for the first supercell, and the charges that came out stable, except those whose energy is only an estimate. Each functional relaxes from the last one's structure, and stops once it's predicted to gain under 8 meV more (16 in r²SCAN, after its first step), so distances may be a few hundredths of an Å off its own minimum, or still the last one's. One k-point can split bonds that should be equal, by as much as 6% for a soft centre in a narrow gap, and so a splitting of that size doesn't show a real distortion. A guest's move off its site may be false too. Orbitals are Kohn–Sham ones at the supercell's one k-point, which misses the band edges, and count from that functional's own valence-band top with no correction for the cell's charge, so they aren't transition levels. The nearest atoms needn't all be bonded.", "host_band_edges_on_r²SCAN's_structure_with_the_mean_potentials_aligned": {"r²SCAN": {"valence_band_top_eV": 0.0, "conduction_band_bottom_eV": 3.54}, "HSE06": {"valence_band_top_eV": -0.8, "conduction_band_bottom_eV": 3.83}}, "host_static_permittivity_in_r²SCAN_principal_values": [12.3, 12.3, 18.1], "r²SCAN": {"moments_and_shares": "within VASP's atomic spheres", "nearest_atoms_of_the_replaced_atom_Å": {"O": [1.93, 1.93, 1.93, 2.07, 2.07, 2.07]}, "by_charge": {"+1": {"nearest_atoms_Å": {"O": [2.11, 2.11, 2.11, 2.35, 2.35, 2.35]}, "guest_off_its_site_Å": 0.29, "largest_move_of_a_host_atom_Å": 0.3, "the_cell's_moment_μB": 0, "highest_filled_orbital": {"eV": -0.04, "percent_on_the_guest": 8}, "lowest_empty_orbital": {"percent_on_the_guest": 99}}, "0": {"is_settled": false, "nearest_atoms_Å": {"O": [2.15, 2.15, 2.15, 2.43, 2.43, 2.43]}, "guest_off_its_site_Å": 0.38, "largest_move_of_a_host_atom_Å": 0.37, "percent_of_the_trapped_carrier_on_the_guest": 98}}}, "HSE06": {"moments_and_shares": "Hirshfeld's and Voronoi's, in our DFT code", "nearest_atoms_of_the_replaced_atom_Å": {"O": [1.93, 1.93, 1.93, 2.07, 2.07, 2.07]}, "by_charge": {"+2": {"is_settled": false, "nearest_atoms_Å": {"O": [2.08, 2.09, 2.21, 2.31, 2.31, 2.35]}, "guest_off_its_site_Å": 0.3, "largest_move_of_a_host_atom_Å": 0.46, "the_cell's_moment_μB": 1, "moment_on_the_guest_μB": 0.02, "highest_filled_orbital": {"eV": -0.11, "percent_on_the_guest": 1}, "lowest_empty_orbital": {"eV": 1.76, "percent_on_the_guest": 5}}, "+1": {"nearest_atoms_Å": {"O": [2.09, 2.09, 2.09, 2.33, 2.33, 2.33]}, "guest_off_its_site_Å": 0.28, "largest_move_of_a_host_atom_Å": 0.28, "the_cell's_moment_μB": 0, "highest_filled_orbital": {"eV": -0.06, "percent_on_the_guest": 5}, "lowest_empty_orbital": {"eV": 4.39, "percent_on_the_guest": 95}}, "0": {"nearest_atoms_Å": {"O": [2.17, 2.17, 2.17, 2.47, 2.47, 2.47]}, "guest_off_its_site_Å": 0.42, "largest_move_of_a_host_atom_Å": 0.39, "the_cell's_moment_μB": 1, "moment_on_the_guest_μB": 0.98, "highest_filled_orbital": {"eV": 3.56, "percent_on_the_guest": 95}, "lowest_empty_orbital": {"eV": 5.96, "percent_on_the_guest": 0}}}}, "DD-RSH-CAM": {"moments_and_shares": "Hirshfeld's and Voronoi's, in our DFT code", "nearest_atoms_of_the_replaced_atom_Å": {"O": [1.93, 1.93, 1.93, 2.07, 2.07, 2.07]}, "by_charge": {"+2": {"is_settled": false, "nearest_atoms_Å": {"O": [2.08, 2.09, 2.18, 2.31, 2.31, 2.35]}, "guest_off_its_site_Å": 0.3, "largest_move_of_a_host_atom_Å": 0.42, "the_cell's_moment_μB": 1, "moment_on_the_guest_μB": 0.0, "highest_filled_orbital": {"eV": -0.11, "percent_on_the_guest": 2}, "lowest_empty_orbital": {"eV": 4.04, "percent_on_the_guest": 1}}, "+1": {"nearest_atoms_Å": {"O": [2.09, 2.09, 2.09, 2.33, 2.33, 2.33]}, "guest_off_its_site_Å": 0.29, "largest_move_of_a_host_atom_Å": 0.28, "the_cell's_moment_μB": 0, "highest_filled_orbital": {"eV": -0.09, "percent_on_the_guest": 4}, "lowest_empty_orbital": {"eV": 7.02, "percent_on_the_guest": 86}}, "0": {"nearest_atoms_Å": {"O": [2.17, 2.18, 2.18, 2.48, 2.48, 2.48]}, "guest_off_its_site_Å": 0.43, "largest_move_of_a_host_atom_Å": 0.4, "the_cell's_moment_μB": 1, "moment_on_the_guest_μB": 0.99, "highest_filled_orbital": {"eV": 2.5, "percent_on_the_guest": 94}, "lowest_empty_orbital": {"eV": 7.29, "percent_on_the_guest": 0}}}}}, "structure": {"host": {"relaxed_in": "r²SCAN", "relaxed_by": "our DFT code", "cell": {"a": 4.986, "c": 13.444}, "sites": [["Ga", "12c", 0, 0, 0.1446], ["O", "18e", 0.3036, 0, 0.25]], "starting_structure": "a measured one from the Crystallography Open Database"}, "defect_in_r²SCAN": {"supercell_vectors_Å": [[-4.986, -8.635, 0.0], [-9.971, 0.0, 0.0], [-4.986, -2.878, -8.962]], "the_16_nearest_atoms_from_the_guest_by_charge_Å": {"+1": [["O", -2.03, 0.1, -0.55], ["O", 1.11, 1.71, -0.55], ["O", 0.93, -1.81, -0.55], ["O", 1.57, 0.05, 1.74], ["O", -0.74, -1.38, 1.74], ["O", -0.83, 1.33, 1.75], ["Ga", -2.58, 1.47, 0.92], ["Ga", 0.02, -2.97, 0.92], ["Ga", 2.57, 1.5, 0.92], ["Ga", 0.0, 0.0, 3.12], ["O", -0.75, 1.52, -2.69], ["O", -0.95, -1.41, -2.69], ["O", 1.7, -0.12, -2.69], ["O", -1.48, -2.85, -0.52], ["O", -1.73, 2.72, -0.52], ["O", 3.22, 0.14, -0.52]], "0, not settled": [["O", -2.1, 0.11, -0.46], ["O", 1.15, 1.76, -0.46], ["O", 0.96, -1.87, -0.46], ["O", 1.58, 0.05, 1.85], ["O", -0.83, 1.34, 1.85], ["O", -0.75, -1.39, 1.85], ["O", -0.75, 1.52, -2.57], ["O", -0.94, -1.41, -2.57], ["O", 1.69, -0.11, -2.57], ["Ga", -2.57, 1.45, 1.02], ["Ga", 2.54, 1.5, 1.01], ["Ga", 0.03, -2.95, 1.02], ["Ga", 0.0, 0.0, 3.14], ["O", -1.49, -2.85, -0.43], ["Ga", -2.57, -1.5, -1.3], ["Ga", -0.02, 2.98, -1.3]]}}}, "notes": {"on all the methods": ["Charges from +2 to −1 were calculated, in a supercell of 80 atoms whose images lie 10.0 Å apart. There, at one mean-value k-point, away from Γ, VASP relaxed 23 defect structures with PBEsol, and then, with r²SCAN, the best at each charge that the defect held. A relaxation stops, often at its first step in the second functional, once it is predicted to gain under 4 meV more in the first or 8 meV in the second (16 after its first step), and that gain is counted. One that runs out of steps may have up to 50 meV left. The size correction (after Kumagai and Oba) uses a static permittivity of 12.3 to 18.1 by axis. Of the structures in PBEsol, 8 began from random distortions, at charges of +2 and +1. Where PBEsol left other forms near the best there, the lowest few were relaxed in r²SCAN too. That stage found no clearly lower state that is counted.", "Only the nearest neighbours are listed, so longer bonds may be left out.", "Every value leaves out spin–orbit coupling, which in r²SCAN hardly changes the host's gap.", "The host was relaxed with its symmetry kept. On a coarser k-mesh that both codes took, VASP's gap with the supercell's PAW files differs from our DFT code's in HSE06 by −0.019 eV (−0.4%), and in DD-RSH-CAM by −0.041 eV (−0.7%). The conduction-band bottom is set by our DFT code's gap, so depths below it from VASP's cells would change by as much against VASP's own.", "DD-RSH-CAM's share of exact exchange comes from the electronic permittivity in r²SCAN, and wasn't made self-consistent. Fitted to the screening in the random-phase approximation on r²SCAN's bands, its inverse range is 1.53 Å⁻¹.", "The search can still miss a lower structure. In 91 settled defects of a random sample, twelve further random starting structures at each charge that they held lowered the least energy at some Fermi level by over 0.1 eV in 11, in r²SCAN's first supercell. The median of those falls was 0.4 eV (17% of the gap), and the largest 1.9 eV. Counting unstable charges too, 27 of 424 states fell by over 0.1 eV. This record's values include no such further random structures.", "To scale any error here, 0.1 eV is 2.2% of this crystal's gap in HSE06. The tests and other runs of ours that the methods' notes cite mostly used earlier builds of the programs."], "on r²SCAN": ["Aligned by the mean electrostatic potential, HSE06's valence-band top lies 0.80 eV below r²SCAN's, and its conduction-band bottom 0.29 eV above r²SCAN's, whose gap is 3.54 eV with the supercell's settings. Unless it is said below, a deep level stays put while those edges move, so its depth changes by that edge's shift.", "With r²SCAN, VASP also relaxed the states that are stable or nearly so in a larger supercell, of 190 atoms whose images lie 13.3 Å apart, and corrected them likewise. That changed their energies by −0.02 eV at +1 and −0.08 eV at 0 with the electron trapped. The results include those changes, while the structures and the relaxation that follows a capture are the first cell's. Any other charge takes the change of the nearest one that was repeated without a trapped carrier. Counting from the valence-band top, the first cell alone gave (+1/0) at 2.60 eV. Not all of that is settled.", "It isn't known whether the defect can turn negative.", "At a charge of +1, it has 6 O at 2.11 to 2.35 Å, where Ga had 6 O at 1.93 to 2.07 Å, and lies 0.3 Å off the site. At a charge of 0 the defect has the localised electron. 98% of its orbital is on one Ce. The Ce's 12 bonds to O, of 2.11 to 3.26 Å, change by between −0.10 and +0.08 Å.", "The following capture's numbers are only for information, and aren't settled, since the energy of one of its two charges isn't. At a charge of 0 the defect can capture a hole from the valence-band top, which frees 2.54 eV. The atoms then move, by 1.6 amu^½ Å in mass-weighted distance, and give 0.64 eV to phonons, so the emission peaks at 1.90 eV. Of that relaxation, 0.34 eV is the correction for the cell's size, mostly for the ions' polarisation beyond it. The motion and its forces are only those within the cell. By the forces that set off that motion, the phonons' mean energy is 75 meV, and so the Huang–Rhys factor is 8.6. That makes the band 0.52 eV wide at half its height in the cold, and 0.55 eV at 300 K. The two states' parabolas cross 1.4 eV up, which is the classical barrier to capture without light. Any error in HSE06's gap passes into these energies.", "Where Ce has a partly filled d or f shell, its levels are less sure, since r²SCAN misplaces such a shell. Spin–orbit coupling is left out, though it is strong in the f shell of Ce. At a charge of −1 the extra electrons spread widely from each of the search's usual starting structures that settled in PBEsol, whose conduction band lies too low. So four distorted starting structures were relaxed again at a k-point where that band lies 0.93 eV higher. None gave a settled structure with those electrons localised in the gap. A DX centre isn't ruled out.", "At a charge of 0 the electron settles deeply on Ce, whose empty levels r²SCAN may put far too low, so that charge's energy and levels aren't settled.", "These numbers aren't settled, and are only for information. With the Fermi level at the valence-band top, the formation energy came out at 1.45 eV at a charge of 0. A localised carrier's energy is from an orbital of the distorted cell without it, and moves with its band edge from r²SCAN to HSE06. Counted from the valence-band top, the runs put the level (+1/0) at 2.54 eV.", "O₂ is taken as no richer than at 1000 K and 1 bar, and all else is at 0 K. With the Fermi level less than 1.09 eV above the valence-band top its energy is below zero, so it would form until it had pushed the Fermi level back.", "At a charge of +2, where it isn't stable, the last carriers may be the band's own, which only so small a cell holds near the defect. HSE06 often makes so wide a gap too narrow, by a few tenths of an eV or, in the widest, by over 2 eV, so levels may lie further from one edge or both than is given, and one just inside the true gap may be missed. The edges' error also passes into the formation energies of charged states, and of those with a shallow or localised carrier.", "The chemical potentials rest on energies at 0 K in r²SCAN, by our DFT code, of the elements, the host and any competing phases, each relaxed within its symmetry and searched for lower magnetic states in small cells. Those phases were picked from lists of known and predicted crystals by earlier calculations and learned potentials' estimates, so one may have been missed. Unmeasured cells that seem to be only the host with a little of the guest weren't counted.", "The potentials depend on a compound of which our lists have no measured structure. If it isn't really so stable, the defect would usually cost less.", "By these energies, which may misrank them, this crystal lies at least 17 meV per atom above another form of its formula. Competing phases that are at least four fifths that formula were raised by as much for that part of their atoms, or that difference would count many times over."], "on HSE06": ["Our DFT code then relaxed the perfect cell and six of the defect's structures in HSE06, on the same lattice. The perfect cell's atoms hardly moved. The valence-band top and the gap of 4.64 eV are HSE06's by our DFT code for the crystal's own cell, whose atoms were relaxed likewise, but on a k-mesh and with its symmetry kept. That hardly changed the gap.", "At a charge of +2 the last holes include some on the host's atoms, up to 4.3 Å from the guest. Their level of 0.19 eV is hardly deeper, if at all, than that of a hole in the perfect crystal, which we estimate at 0.24 eV. So that charge isn't counted. Whether a charge more positive than +1 is stable isn't known.", "At each structure's end our DFT code searched for a lower electronic state, with the net spin free. The atoms were held in that search, so it can miss a state that is lower only once they have moved. At a charge of −1 it found a state 1.21 eV lower, with a net moment of 2.0 μB, which isn't counted, since a carrier is in a band or a wide orbital there, which gains too much by exchange with itself in so small a cell.", "At a charge of +2 the defect was also relaxed from the structure and spin that it has in DD-RSH-CAM, which gave no clearly lower state that it holds tightly.", "With r²SCAN, VASP also relaxed the states that are stable or nearly so in a larger supercell, of 190 atoms whose images lie 13.3 Å apart, and corrected them likewise. That changed their energies by −0.02 eV at +1 and −0.08 eV at 0. HSE06 wasn't run in that cell, and its energies at those charges are given the same changes. Any other charge takes the change of the nearest one that was repeated without a trapped carrier. Where its own electron is spread and not trapped, that state takes the change of the one without it.", "As the Fermi level rises through the gap, the defect's charge seems to go from +2 to +1, then 0. (+2/+1) isn't settled, and came out 0.19 eV above the valence-band top and 4.45 eV below the conduction-band bottom. (+1/0) lies 3.44 eV above the valence-band top and 1.19 eV below the conduction-band bottom. No negative state was found to be stable in the gap (but no starting structure put a second electron into the first one's distortion).", "Counting from the valence-band top, the study from r²SCAN's energies, in the same gap, has (+1/0) at 2.54 eV. That study's energy at a charge of 0 isn't plain r²SCAN's, whose self-interaction tends to spread a carrier. The trapped electron's energy is taken from its orbital, as calculated in the same structure without that carrier. Not all of that study's levels are settled.", "At a charge of +1, it has 6 O at 2.09 to 2.33 Å, where Ga had 6 O at 1.93 to 2.07 Å, and lies 0.3 Å off the site. At a charge of +2, with one unpaired electron and 61% of the atoms' spin on one O, it has 6 O at 2.08 to 2.35 Å, where Ga had 6 O at 1.93 to 2.07 Å, and lies 0.3 Å off the site. At a charge of 0, with one unpaired electron and 97% of the atoms' spin on one Ce, it has 6 O at 2.17 to 2.47 Å, where Ga had 6 O at 1.93 to 2.07 Å, and lies 0.4 Å off the site.", "The defect's own relaxation in HSE06 gained 0.31 eV at +2, 0.03 eV at +1, 0.04 eV at 0 and 0.02 eV at −1. With self-interaction taken out, the study in r²SCAN traps an electron 2.10 eV from the conduction-band bottom, at a charge of 0. Methods can differ by half an eV or more on such a carrier, even on one structure.", "At a charge of 0 the defect can capture a hole from the valence-band top, which frees 3.44 eV. The atoms then move, by 2.1 amu^½ Å in mass-weighted distance, and give 1.03 eV to phonons, so the emission peaks at 2.42 eV. Of that relaxation, 0.37 eV is the correction for the cell's size, mostly for the ions' polarisation beyond it. The motion and its forces are only those within the cell. By the forces that set off that motion, the phonons' mean energy is 75 meV, and so the Huang–Rhys factor is 14. That makes the band 0.65 eV wide at half its height in the cold, and 0.69 eV at 300 K. The two states' parabolas cross 1.4 eV up, which is the classical barrier to capture without light. Any error in HSE06's gap passes into these energies. Stiff modes rule the phonons' mean energy, so the Huang–Rhys factor is a lower bound. This isn't the light of a transition within Ce's own d or f shells, which wasn't calculated. This hybrid's light, as it's calculated here, wasn't checked against measurement.", "Where Ce has a partly filled d or f shell, its levels are less sure, since its starting structures and spins come from semilocal functionals, and a hybrid too can misplace such a shell. Spin–orbit coupling is left out, though it is strong in the f shell of Ce. That near the valence-band top, and at so high a charge, (+2/+1) may not lie in the gap at all, given the error of the correction for the cell's size. At a charge of −1 the extra electrons spread widely from each of the search's usual starting structures that settled in PBEsol, whose conduction band lies too low. So four distorted starting structures were relaxed again at a k-point where that band lies 0.93 eV higher. None gave a settled structure with those electrons localised in the gap. A DX centre isn't ruled out.", "HSE06 often makes so wide a gap too narrow, by a few tenths of an eV or, in the widest, by over 2 eV, so levels may lie further from one edge or both than is given, and one just inside the true gap may be missed.", "The search can miss holes that are trapped on separate anions, and the hybrid was given a further start for them only where its notes say so, on one choice of atoms. So a state with several holes may lie lower than any here, by some tenths of an eV or more, which would move or add levels on the valence band's side."], "on DD-RSH-CAM": ["Our DFT code then relaxed the perfect cell and six of the defect's structures in DD-RSH-CAM, on the same lattice. The perfect cell's atoms moved by up to 0.01 Å, which gained 0.00 eV, and the defect's structures were given the same moves beforehand. The valence-band top and the gap of 5.89 eV are DD-RSH-CAM's by our DFT code for the crystal's own cell, whose atoms were relaxed likewise, but on a k-mesh and with its symmetry kept. That hardly changed the gap. DD-RSH-CAM's share of exact exchange falls from 100% at short range to 25% at long range, which is the inverse of the crystal's electronic permittivity, and is half way between at 0.3 Å.", "At a charge of +2 the last holes include some on the host's atoms, up to 4.4 Å from the guest. Their level of 1.26 eV is hardly deeper, if at all, than that of a hole in the perfect crystal, which we estimate at 1.29 eV. So that charge isn't counted. Whether a charge more positive than +1 is stable isn't known.", "At each structure's end our DFT code searched for a lower electronic state, with the net spin free. The atoms were held in that search, so it can miss a state that is lower only once they have moved. For the states that count it found none more than 0.03 eV lower.", "At a charge of +2 the defect was also relaxed from the structure and spin that it has in HSE06, which gave no clearly lower state that it holds tightly.", "With r²SCAN, VASP also relaxed the states that are stable or nearly so in a larger supercell, of 190 atoms whose images lie 13.3 Å apart, and corrected them likewise. That changed their energies by −0.02 eV at +1 and −0.08 eV at 0. DD-RSH-CAM wasn't run in that cell, and its energies at those charges are given the same changes. Any other charge takes the change of the nearest one that was repeated without a trapped carrier. Where its own electron is spread and not trapped, that state takes the change of the one without it.", "As the Fermi level rises through the gap, the defect's charge seems to go from +2 to +1, then 0. (+2/+1) isn't settled, and came out 1.26 eV above the valence-band top and 4.63 eV below the conduction-band bottom. (+1/0) lies 4.39 eV above the valence-band top and 1.50 eV below the conduction-band bottom. No negative state was found to be stable in the gap (but no starting structure put a second electron into the first one's distortion).", "Counting from the valence-band top, the study from r²SCAN's energies, in HSE06's gap of 4.6 eV, has (+1/0) at 2.54 eV. That puts (+1/0) 2.10 eV below HSE06's conduction-band bottom. That study's energy at a charge of 0 isn't plain r²SCAN's, whose self-interaction tends to spread a carrier. The trapped electron's energy is taken from its orbital, as calculated in the same structure without that carrier. Not all of that study's levels are settled.", "At a charge of +1, it has 6 O at 2.09 to 2.33 Å, where Ga had 6 O at 1.93 to 2.07 Å, and lies 0.3 Å off the site. At a charge of +2, with one unpaired electron and 81% of the atoms' spin on one O, it has 6 O at 2.08 to 2.35 Å, where Ga had 6 O at 1.93 to 2.07 Å, and lies 0.3 Å off the site. At a charge of 0, with one unpaired electron and 99% of the atoms' spin on one Ce, it has 6 O at 2.17 to 2.48 Å, where Ga had 6 O at 1.93 to 2.07 Å, and lies 0.4 Å off the site.", "The defect's own relaxation in DD-RSH-CAM gained 0.77 eV at +2, 0.04 eV at +1 and 0.07 eV at 0. With self-interaction taken out, the study in r²SCAN traps an electron 2.10 eV from the conduction-band bottom, at a charge of 0. Methods can differ by half an eV or more on such a carrier, even on one structure.", "At a charge of 0 the defect can capture a hole from the valence-band top, which frees 4.39 eV. The atoms then move, by 2.2 amu^½ Å in mass-weighted distance, and give 1.17 eV to phonons, so the emission peaks at 3.23 eV. Of that relaxation, 0.39 eV is the correction for the cell's size, mostly for the ions' polarisation beyond it. The motion and its forces are only those within the cell. By the forces that set off that motion, the phonons' mean energy is 77 meV, and so the Huang–Rhys factor is 15. That makes the band 0.70 eV wide at half its height in the cold, and 0.74 eV at 300 K. The two states' parabolas cross 2.2 eV up, which is the classical barrier to capture without light. Any error in DD-RSH-CAM's gap passes into these energies. Stiff modes rule the phonons' mean energy, so the Huang–Rhys factor is a lower bound. This isn't the light of a transition within Ce's own d or f shells, which wasn't calculated. This hybrid's light, as it's calculated here, wasn't checked against measurement.", "Where Ce has a partly filled d or f shell, its levels are less sure, since its starting structures and spins come from semilocal functionals, and a hybrid too can misplace such a shell. Spin–orbit coupling is left out, though it is strong in the f shell of Ce. At a charge of −1 the extra electrons spread widely from each of the search's usual starting structures that settled in PBEsol, whose conduction band lies too low. So four distorted starting structures were relaxed again at a k-point where that band lies 0.93 eV higher. None gave a settled structure with those electrons localised in the gap. A DX centre isn't ruled out.", "These further numbers aren't settled. A state at a charge of −1 isn't counted, since a carrier is held only weakly or loosely, and a distortion that wasn't calculated might trap it. If it is counted, then by DD-RSH-CAM's own states, at +2, +1, 0 and −1, the uncounted state at a charge of −1 misses being stable by 3.01 eV. The energy of so spread an electron depends on the cell. At its one k-point, the perfect crystal's lowest empty level lies 1.25 eV above the conduction-band bottom, and the electron gains up to 0.48 eV by exchange with itself.", "In our tests on oxides of Zn, Cd or main-group metals, DD-RSH-CAM's gap was usually wider than the measured one, in nine of them by 0.7 eV on average. So this gap may be too wide, and levels may lie nearer one edge or both than is given.", "The search can miss holes that are trapped on separate anions, and the hybrid was given a further start for them only where its notes say so, on one choice of atoms. So a state with several holes may lie lower than any here, by some tenths of an eV or more, which would move or add levels on the valence band's side."]}, "run_times": ["HSE06 single point, with a search for lower states, in our DFT code, 2 runs (80 atoms): 212 to 270 s each on 8 vCPUs (AMD EPYC, Intel Xeon).", "HSE06 relaxation, with a search for lower states, in our DFT code, 7 runs (80 atoms): 111 to 2,339 s each on 8 vCPUs (AMD EPYC, Intel Xeon).", "HSE06 band edges of the host in our DFT code (10 atoms): 11 s on 16 vCPUs (AMD EPYC).", "HSE06 relaxation of the host's own cell in our DFT code (10 atoms): 19 s on 8 vCPUs (AMD EPYC).", "DD-RSH-CAM single point, with a search for lower states, in our DFT code, 2 runs (80 atoms): 341 to 623 s each on 8 vCPUs (AMD EPYC, Intel Xeon).", "DD-RSH-CAM relaxation, with a search for lower states, in our DFT code, 7 runs (80 atoms): 235 to 8,820 s each on 8 vCPUs (AMD EPYC, Intel Xeon).", "DD-RSH-CAM band edges of the host in our DFT code (10 atoms): 16 s on 16 vCPUs (AMD EPYC).", "DD-RSH-CAM relaxation of the host's own cell in our DFT code (10 atoms): 51 s on 8 vCPUs (AMD EPYC).", "DD-RSH-CAM band edges of the host in our DFT code (10 atoms): 34 s on 8 vCPUs (AMD EPYC).", "HSE06 single point of a reference in our DFT code, 2 runs (1 to 4 atoms): 25 to 37 s each on 8 vCPUs (AMD EPYC).", "r²SCAN single point, with a search for lower states, in our DFT code, 3 runs (80 atoms): 33 to 82 s each on 8 vCPUs (AMD EPYC, Intel Xeon).", "r²SCAN single point of a reference in our DFT code, 2 runs (1 to 4 atoms): 3 to 4 s each on 8 vCPUs (AMD EPYC)."]}